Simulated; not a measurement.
{"formula": "Zr5Al2Sn", "space_group": "I4/mcm", "property": "a calculation that gave no result", "of": {"calculation": "magnetocrystalline anisotropy", "settings": {"functional": "r2SCAN", "self-consistent": false}}, "method": {"name": "magnetocrystalline anisotropy, for the crystal as relaxed in r²SCAN", "program": "dft"}, "notes": ["The remaining notes are on the crystal's structure and ground state.", "r²SCAN can give a metal moments that are too large, or that the real one lacks, and can choose the wrong order."], "caution": "The crystal's structure or ground state is in some doubt; see the notes after the results.", "structure": {"cell": {"a": 7.416, "c": 12.484}, "sites": [["Zr", "4c", 0, 0, 0], ["Zr", "16l", 0.1606, 0.6606, 0.1512], ["Al", "8h", 0.3678, 0.8678, 0], ["Sn", "4a", 0, 0, 0.25]], "relaxed_in": "r²SCAN", "starting_structure": "a calculated one from the Alexandria database"}, "ground_state": {"method": "r²SCAN", "program": "dft", "energy_above_hull_meV_per_atom": 50, "magnetic_order": "ferromagnetic", "kind_of_order_is_decided_in_this_method": false}, "notes_on_the_results": {"notes": ["The anisotropy is not settled, since the spins' response to spin–orbit coupling could not be solved.", "The remaining notes are on the crystal's structure and ground state.", "The magnetic order is undecided, since the lowest states are too close to rank with confidence.", "In its magnetic order, a distortion strains the crystal by up to 0.3% and shifts atoms by up to 0.09 Å, which is averaged out in the structure that is given."]}, "run_times": {"this_calculation": ["r²SCAN single point with force-theorem magnetic anisotropy, stopped by an error (16 atoms, 5×5×5 k-mesh, spin-polarised): 99 s on 16 vCPUs (Intel Xeon)."]}}